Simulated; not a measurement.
{"formula": "BaSr4Ga2", "space_group": "Cmmm", "property": "magnetic moments under pressure", "method": {"name": "r²SCAN, from cells of slightly less and more volume with the shape and atoms relaxed, at 0 K", "program": "dft", "known_error": "In our tests of r²SCAN on three strongly magnetic metals, the net moment's fall with pressure was within 12% of the measured one in two of them, but three times too small in YFe₂, and in 29 crystals whose d ln m/d ln V was 1 or more, another meta-GGA found no magnetic order in half, and typically differed by a factor of two in the rest."}, "caution": "Some of these results are doubtful; see the notes after them.", "structure": {"cell": {"a": 5.463, "b": 19.607, "c": 5.497}, "sites": [["Ba", "2a", 0, 0, 0], ["Sr", "4i", 0, 0.3378, 0], ["Sr", "4j", 0, 0.1599, 0.5], ["Ga", "4j", 0, 0.4382, 0.5]], "relaxed_in": "r²SCAN", "starting_structure": "a calculated one from the Alexandria database"}, "values": {"log_moment_slope_with_log_volume": null, "hydrostatic_bulk_modulus_GPa": null}, "ground_state": {"method": "r²SCAN", "program": "dft", "energy_above_hull_meV_per_atom": 98, "magnetic_order": "antiferromagnetic"}, "notes_on_the_results": {"notes": ["Under pressure the cell's shape doesn't follow smoothly, so the numbers that follow may be far off, and don't count as results. With 2% less and more volume (steps of 0.02 in ln V), and the shape and atoms relaxed, in the same magnetic order, the pressure changes by +0.43 and −0.51 GPa, which is a bulk modulus of 23.6 GPa. Each 1% of volume changes a by 0.95%, b by −0.09% and c by 0.14%. Since layers, chains and molecules are too easily squeezed without dispersion forces, that modulus can't be trusted, and nor can a slope per GPa, so neither counts as a result. The integral of the spin density's size, which is 0.33 μB per atom, changes by −12.94% when squeezed and by +1.59% when stretched. Those make no single slope, as where the spin state changes. The squeezed side alone gives a d ln m/d ln V of 6.47 and the stretched side 0.79, and neither counts as a result.", "Its elastic constants didn't settle whether the structure is mechanically stable, and these results are for it with its symmetry kept.", "The remaining notes are on the crystal's structure and ground state.", "DFT often gives a metal weak moments that the real one lacks, so this one's may not be real."]}, "run_times": {"this_property": ["r²SCAN relaxation in a fixed cell, 8 runs (14 atoms, 168 k-points, spin-polarised): from 63 s (2 steps) to 2.5 min (4 steps) on 16 vCPUs, summing to 13 min."]}}